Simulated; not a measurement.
{"subject": "β-Ga₂O₃ with Y on 8.33% of the Ga sites (3.2×10²¹ cm⁻³)", "series": ["Dopants on 8.33% of the Ga sites of β-Ga₂O₃ (3.2×10²¹ cm⁻³)", "Y on Ga in β-Ga₂O₃"], "host": {"name": "β-Ga₂O₃", "space_group": "C2/m", "conventional_vectors_ang": {"a": [12.256, 0.0, 0.005], "b": [0.0, 3.04, 0.0], "c": [-1.389, 0.0, 5.641]}, "about": "Its lattice was relaxed beforehand in our DFT code, with r²SCAN.", "conduction_edge_at": "Γ", "valence_edge_at": "a point 0.70 Å⁻¹ from Γ"}, "cell": {"about": "One neutral dopant in a periodic cell with the undoped lattice, so the dopants form an ordered array, all of them substitutional, with no pairs, clusters or compensating defects. It doesn't show whether so much can be dissolved, or how much of it would be active in a real sample. In particular, one neutral dopant can't form a negative DX centre by taking another's electron.", "formula": "Ga11O18Y", "nearest_dopants_apart_ang": 5.8, "vectors_ang": [[-1.389, 0.0, 5.641], [6.128, 4.56, 0.002], [-6.128, 4.56, -0.002]]}, "structure": {"method": "r²SCAN in VASP 6.6.1 (our patched build), on a k-mesh of 4×4×4, shifted off Γ, with our own optimiser. PBEsol first relaxed 12 starts with no symmetry in a cell of 60 atoms: the dopant on each of the 2 distinct sites, and on the best one or two, with its neighbours moved out or in, with a bond broken in either of two ways, and shaken. r²SCAN then relaxed the lowest few there, each with the symmetry that it nearly had, and the best once more with no symmetry and a bond stretched. The lowest, and up to three others that might be lower at this concentration, were then relaxed in this cell. A form with less symmetry is taken only if it's lower by about 0.03 eV. In r²SCAN, a dopant whose valence differs from the replaced atom's began with a moment, and unless one is given lost it, or was lower without it. A hybrid's own relaxation, which wasn't run, might trap a carrier that this leaves free.", "site": "Ga 4i, beside 6 O", "point_group": "m", "keeps_the_site's_symmetry": true, "dopant's_move_ang": 0.26, "bonds_ang": ["O 2.130", "O 2.143", "O 2.143", "O 2.252", "O 2.300", "O 2.300"], "the_replaced_atom's_bonds_ang": ["O 1.938", "O 1.945", "O 1.945", "O 2.012", "O 2.073", "O 2.073"], "atoms_near_the_dopant_ang": ["Y 0.000 0.000 0.000", "O 2.130 0.000 0.001", "O -0.560 1.794 1.028", "O -0.560 -1.794 1.028", "O -2.017 0.000 -1.001", "O 0.132 1.605 -1.643", "O 0.132 -1.604 -1.643"]}, "lattice_strain": {"method": "r²SCAN in VASP 6.6.1 (our patched build): the doped cell's stress, less the undoped cell's and corrected for the plane waves' cutoff and the forces left on its atoms, over the host's stiffness. This is the strain that would free the cell, to first order, averaged over the dopant's orientations. It includes the free carriers' own effect. The bands below are at the undoped lattice, and the gap's further change is the undoped host's under this strain, in r²SCAN.", "known_error": "Against measured lattices, for 17 dopants in Si, Ge, diamond, GaAs, GaSb and two oxides, the median error in the strain over the dopants' density was 0.25 Å³, or 9%, with every sign right, which passed our check. In those oxides, Nb's in SrTiO₃ was 1% too large, and Sn's in In₂O₃ 37% too small. It has no layered host.", "mean_linear_strain_percent": 1.239, "by_axis_percent": {"along a": 1.155, "along b": 1.897, "normal to a and b": 0.666}, "linear_strain_over_the_dopants'_density_ang3": 3.91, "gap's_further_change_eV": -0.296}, "bands": {"method": "Each method is a self-consistent run in VASP 6.6.1 (our patched build) on the structure above, with a Gaussian smearing of 0.08 eV and no spin–orbit coupling. Our own script unfolds its orbitals by projecting them on the host's Bloch states. A doped cell's band edge is where most of the weight of the host's edge state has gone, so the dopant's own states may lie in the gap beyond it. Where the dopant splits degenerate states, an edge or valley is the mean of those that fold onto one k-point of the cell. Changes are from the same cell with no dopant, and an edge's own shift is against the mean potential at the cores of the host's atoms beyond the dopant's neighbours. A share on an atom is that of the weight within all the atoms' spheres. Carriers count as free where over half of their orbital (or 35%, if that gives a whole number of them) lies on the host's few states nearest the edge, or nearly all on its nearest dozen, and the edge itself holds some. Two filled orbitals that share one such state evenly count as one. The plane waves reach 430 eV, with the PAW files Ga_d_GW, O_GW and Y_sv. The array folds host states near the conduction edge onto each other, and the dopant's self-consistent potential mixes them. The scattering potential is the root-mean-square matrix element between those that first become nearly level, about 1.74 eV from the edge and 0.87 Å⁻¹ apart, times the cell's volume. Where a second band is nearly level at the same wavevector, the mean includes the element with it too, which may be zero by symmetry. In the Born approximation the rate of scattering between them goes as its square. It isn't a mobility, and says nothing of scattering between other states. It's left out where the dopant mixes them strongly with further levels.", "known_error": "For 11 isovalent dopants in tetrahedral hosts and In₂O₃, HSE06's change of gap, with the lattice free, always had the measured sign, and a median error of 0.02 eV, or 18% (15 to 34% in the meta-GGAs). It missed our check on the differences between one host's dopants. In our tests on F in ZnO and Al in Si, a cutoff of 620 eV with finer grids moved the meta-GGAs' change of gap, Fermi level and mass by at most 1%. For Al in 54 atoms of Si, a finer k-mesh moved HSE06's by 3%, 1% and under 1%. The array's shape matters. For 147 dopants in two shapes of cell, scaled to one concentration, r²SCAN's change of gap differed by a median of 0.012 eV (28% of it), and for one in ten by over 0.04 eV, or more than its own size. ", "HSE06, a screened hybrid": {"k_mesh": "3×3×3, through Γ", "spin": "It was run without spin.", "outcome": "It gives no free carriers.", "undoped_gap_eV": 4.151, "gap_change_eV": 0.313, "conduction_edge": {"shift_eV": 0.268, "weight_kept_percent": 87, "on_the_dopant_percent": 1.9}, "valence_edge": {"shift_eV": -0.046, "weight_kept_percent": 87, "on_the_dopant_percent": 0.6}, "gap_between_the_cell's_filled_and_empty_bands_at_the_k_points_run_eV": 4.465, "conduction_band_at_the_level_that_one_electron_for_each_dopant_would_reach": {"slope_over_the_undoped_band's": 0.99, "with_only_the_seven_nearest_put_down_to_the_array": 0.98, "with_the_array's_own_slowing": 0.94, "weight_kept_percent": 87, "on_the_dopant_percent": 2.3, "mostly_in_its_shell": "d", "on_the_replaced_atom_when_undoped_percent": 4.1}, "scattering_potential_for_electrons_eV_ang3": 26.0}, "r²SCAN, a meta-GGA": {"k_mesh": "6×6×6, shifted off Γ", "spin": "It was run without spin.", "outcome": "It gives no free carriers.", "undoped_gap_eV": 2.965, "gap_change_eV": 0.328, "conduction_edge": {"shift_eV": 0.276, "weight_kept_percent": 87, "on_the_dopant_percent": 2.0}, "valence_edge": {"shift_eV": -0.053, "weight_kept_percent": 88, "on_the_dopant_percent": 0.7}, "gap_between_the_cell's_filled_and_empty_bands_at_the_k_points_run_eV": 3.293, "conduction_band_at_the_level_that_one_electron_for_each_dopant_would_reach": {"slope_over_the_undoped_band's": 0.99, "with_only_the_seven_nearest_put_down_to_the_array": 0.98, "with_the_array's_own_slowing": 0.94, "weight_kept_percent": 87, "on_the_dopant_percent": 2.1, "mostly_in_its_shell": "d", "on_the_replaced_atom_when_undoped_percent": 4.0}, "scattering_potential_for_electrons_eV_ang3": 26.0}, "TASK, a meta-GGA made for band gaps": {"k_mesh": "6×6×6, shifted off Γ", "spin": "It was run without spin.", "outcome": "It gives no free carriers.", "undoped_gap_eV": 4.06, "gap_change_eV": 0.32, "conduction_edge": {"shift_eV": 0.264, "weight_kept_percent": 87, "on_the_dopant_percent": 1.7}, "valence_edge": {"shift_eV": -0.056, "weight_kept_percent": 87, "on_the_dopant_percent": 0.7}, "gap_between_the_cell's_filled_and_empty_bands_at_the_k_points_run_eV": 4.38, "conduction_band_at_the_level_that_one_electron_for_each_dopant_would_reach": {"slope_over_the_undoped_band's": 0.99, "with_only_the_seven_nearest_put_down_to_the_array": 0.98, "with_the_array's_own_slowing": 0.93, "weight_kept_percent": 87, "on_the_dopant_percent": 1.9, "mostly_in_its_shell": "d", "on_the_replaced_atom_when_undoped_percent": 4.1}, "scattering_potential_for_electrons_eV_ang3": 33.0}, "LAK, a meta-GGA made for gaps and bonding": {"k_mesh": "6×6×6, shifted off Γ", "spin": "It was run without spin.", "outcome": "It gives no free carriers.", "undoped_gap_eV": 3.246, "gap_change_eV": 0.332, "conduction_edge": {"shift_eV": 0.278, "weight_kept_percent": 87, "on_the_dopant_percent": 2.0}, "valence_edge": {"shift_eV": -0.054, "weight_kept_percent": 87, "on_the_dopant_percent": 0.7}, "gap_between_the_cell's_filled_and_empty_bands_at_the_k_points_run_eV": 3.578, "conduction_band_at_the_level_that_one_electron_for_each_dopant_would_reach": {"slope_over_the_undoped_band's": 0.99, "with_only_the_seven_nearest_put_down_to_the_array": 0.98, "with_the_array's_own_slowing": 0.93, "weight_kept_percent": 87, "on_the_dopant_percent": 2.4, "mostly_in_its_shell": "d", "on_the_replaced_atom_when_undoped_percent": 4.0}, "scattering_potential_for_electrons_eV_ang3": 25.0}, "agreement": "The methods agree on the number of free carriers. At the undoped lattice the gap widens in HSE06, r²SCAN, TASK and LAK."}, "run_times": ["PBEsol relaxation of a doped cell in VASP, 12 runs (60 atoms): 315 to 853 s each on 8 vCPUs (AMD EPYC).", "r²SCAN relaxation of a doped cell in VASP, 3 runs (60 atoms): 1,484 to 2,985 s each on 32 vCPUs (AMD EPYC).", "r²SCAN relaxation of a doped cell in VASP (30 atoms): 1,142 s on 16 vCPUs (Intel Xeon).", "r²SCAN stress of the doped cell in VASP (30 atoms): 991 s on 16 vCPUs (Intel Xeon).", "r²SCAN stress of the undoped cell in VASP (30 atoms): 1,010 s on 16 vCPUs (AMD EPYC).", "r²SCAN bands of the doped cell in VASP (30 atoms): 1,279 s on 16 vCPUs (Intel Xeon).", "r²SCAN bands of the undoped cell in VASP (30 atoms): 907 s on 16 vCPUs (AMD EPYC).", "TASK bands of the doped cell in VASP (30 atoms): 1,093 s on 16 vCPUs (AMD EPYC).", "TASK bands of the undoped cell in VASP (30 atoms): 1,101 s on 16 vCPUs (AMD EPYC).", "LAK bands of the doped cell in VASP (30 atoms): 643 s on 16 vCPUs (Intel Xeon).", "LAK bands of the undoped cell in VASP (30 atoms): 1,104 s on 16 vCPUs (AMD EPYC).", "HSE06 bands of the doped cell in VASP (30 atoms): 5,144 s on 32 vCPUs (AMD EPYC).", "HSE06 bands of the undoped cell in VASP (30 atoms): 2,550 s on 32 vCPUs (AMD EPYC)."]}